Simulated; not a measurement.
{"material": "amorphous Si₀.₉Zn₀.₁O₁.₉ on monolayer MoS₂", "family": "amorphous insulators on monolayer channels", "design": {"channel": "MoS2", "host": "Si", "guest": "Zn", "share": 0.1, "nitrogen": 0}, "what": "one periodic stack of amorphous Si₀.₉Zn₀.₁O₁.₉ and monolayer MoS₂, with two interfaces", "formula": "Mo12Zn4H8O88S24Si40", "method": "A stack is periodic, with one perfect trigonal prismatic sheet of 12 formula units between the two faces of a film of the insulator. The film was melted and quenched alone by the learned potential PET-MAD, with every mass set to 25 u, and four hydrogens on each face, which extra anions balance (two H₂O in an oxide). Restraints kept it within 21 Å, the anions apart, and each hydrogen on an anion near its face. That potential, with D3's dispersion, laid the sheet on the film and set the stack's height. Then r²SCAN+rVV10 relaxed its atoms for up to about eight steps at Γ, and r²SCAN at one other k-point lined up the sheet and the film's middle by the potentials at their atoms. The insulator's edges are medians over 6 cells of the glass alone, which PET-MAD quenched and r²SCAN relaxed. They are from PBE0 with 1/ε∞ of exact exchange, in one snapshot of PET-MAD's zero-point and 300 K vibrations. The sheet is cut from the 2H crystal, as r²SCAN+rVV10 relaxes that. Its edges are the free sheet's in HSE06, each moved as spin–orbit coupling moves r²SCAN's. The code is our DFT code, but for the crystal, the spin–orbit shifts and the glass's ε∞, which are VASP's.", "check_against_measurements": {"summary": "This method failed its check, against 20 barriers for holes by photoemission on MoS₂ and WS₂ of one or more layers. A change of insulator was 1.31 eV off (root mean square), where 0.5 was allowed and predicting no change gives 1.28. The values were 1.0 eV off, and the worst, one each of TiO₂ and ZnO, 2.5 eV. Three changes of channel on silica were 0.95 eV off, against 0.57. Six conduction edges by internal photoemission were from 0.4 eV too low to 1.4 eV too high. These figures are from before hydrogen was tethered to the anions in the melt. The channel's gap, which the barrier for electrons subtracts, is unchecked, as are the density, the permittivity and the bonds.", "properties": {}}, "caveats": ["The barriers rest on the dipoles of the film's faces, which the potential and the assumed amount of hydrogen set, and the standard errors leave that out. The potential feels no long-range field, and nothing keeps a film unpolarised. So a stack's barriers are for the film's middle, between faces whose own can differ by 2 eV. An insulator that is grown on a sheet may meet it quite differently, and its screening of the sheet's gap isn't included.", "A stack has a gap if r²SCAN gives it over 0.3 eV at its one k-point. The others are averaged in, and the mean is unsound if they are the majority.", "By our own rule, a cell is partly crystallised if its cations' strongest Bragg peak is over half a perfect crystal's. Glassy ones have 0.15 to 0.4 of it, and some lie between.", "The hybrid's gaps of these glasses can miss those of real films by about 2 eV either way. Silica's is 9.9 eV against a measured 8.9 (Afanas'ev and Stesmans, 2000).", "The quick quench leaves defects in some films, such as molecules of water, or silicon with under four anions."], "against_photoemission": "This very pair wasn't compared. In the check's SiO₂ on monolayer MoS₂, the insulator's conduction edge over the channel's valence edge is 1.41 eV above one group's measured value. In the check's SiO₂ on multilayer MoS₂, the insulator's conduction edge over the channel's valence edge is 0.97 eV above one group's measured value. This design may miss by another amount.", "this_stack": {"electron_barrier_ev": 1.392, "hole_barrier_ev": 5.42, "r2scan_gap_at_one_k_point_ev": 2.095}, "mean_of_all_stacks": {"electron_barrier_ev": 2.503, "hole_barrier_ev": 4.311, "percent_with_a_gap": 100.0}, "partly_crystallised": false, "strongest_bragg_peak_of_the_cations": 0.2, "closest_pair_across_without_hydrogen": {"atoms": "S–O", "angstrom": 3.07}, "hydrogens_on_no_anion": 0, "oxygens_with_two_or_more_hydrogens": 1, "silicons_with_under_four_anions": 0, "quench_ps": 13.8, "structure_from_learned_potential": {"lattice_angstrom": [[11.0, 0.0, 0.0], [-5.5, 9.526, 0.0], [0.0, 0.0, 26.374]], "sites_fractional": [["Mo", 0.17, 0.647, 0.0468], ["S", 0.8368, 0.3144, 0.9877], ["S", 0.8374, 0.3142, 0.1058], ["Mo", 0.3366, 0.9795, 0.0481], ["S", 0.0032, 0.6473, 0.9881], ["S", 0.0042, 0.6472, 0.1063], ["Mo", 0.1697, 0.1455, 0.0479], ["S", 0.8375, 0.8122, 0.9881], ["S", 0.8376, 0.8145, 0.1061], ["Mo", 0.3361, 0.4797, 0.0477], ["S", 0.005, 0.1469, 0.9878], ["S", 0.0024, 0.1467, 0.106], ["Mo", 0.5035, 0.8132, 0.0466], ["S", 0.1699, 0.48, 0.9882], ["S", 0.1684, 0.4796, 0.1058], ["Mo", 0.503, 0.3125, 0.0482], ["S", 0.1711, 0.9796, 0.9891], ["S", 0.1699, 0.9793, 0.107], ["Mo", 0.6711, 0.6465, 0.0475], ["S", 0.336, 0.313, 0.9895], ["S", 0.336, 0.3135, 0.1071], ["Mo", 0.8377, 0.9799, 0.0463], ["S", 0.5044, 0.6455, 0.9887], ["S", 0.5041, 0.6479, 0.106], ["Mo", 0.6705, 0.1472, 0.0468], ["S", 0.3373, 0.815, 0.9884], ["S", 0.3373, 0.8124, 0.1061], ["Mo", 0.8374, 0.4805, 0.0471], ["S", 0.5023, 0.1461, 0.9891], ["S", 0.5043, 0.1461, 0.1068], ["Mo", 0.0042, 0.8135, 0.0475], ["S", 0.6688, 0.4785, 0.989], ["S", 0.671, 0.4803, 0.1066], ["Mo", 0.0029, 0.313, 0.0466], ["S", 0.6704, 0.9805, 0.9874], ["S", 0.671, 0.9799, 0.1044], ["O", 0.8422, 0.2281, 0.8584], ["O", 0.1305, 0.7634, 0.5066], ["O", 0.453, 0.8559, 0.8369], ["Si", 0.849, 0.7557, 0.4492], ["Si", 0.0141, 0.9611, 0.8363], ["Si", 0.7095, 0.8481, 0.6354], ["O", 0.3588, 0.6392, 0.8936], ["O", 0.9456, 0.2449, 0.666], ["O", 0.3162, 0.5972, 0.2108], ["O", 0.3108, 0.0733, 0.235], ["O", 0.3662, 0.3578, 0.2947], ["O", 0.0913, 0.0939, 0.6939], ["Si", 0.9029, 0.8659, 0.269], ["Si", 0.7585, 0.4549, 0.4816], ["Si", 0.4151, 0.7017, 0.5037], ["O", 0.4784, 0.4866, 0.8229], ["O", 0.3075, 0.0828, 0.7352], ["Si", 0.6548, 0.7848, 0.5207], ["Si", 0.7365, 0.3609, 0.6905], ["Zn", 0.2723, 0.1776, 0.5889], ["Si", 0.8025, 0.3048, 0.3923], ["O", 0.1884, 0.7552, 0.8796], ["Si", 0.6994, 0.9666, 0.2335], ["O", 0.4005, 0.2257, 0.5344], ["O", 0.5191, 0.0624, 0.7753], ["O", 0.253, 0.8782, 0.4165], ["Si", 0.4588, 0.0959, 0.7247], ["Si", 0.9793, 0.3234, 0.7214], ["O", 0.7216, 0.7399, 0.6736], ["O", 0.1644, 0.787, 0.6037], ["O", 0.8963, 0.6995, 0.6206], ["O", 0.7787, 0.1203, 0.2078], ["Si", 0.2181, 0.9173, 0.258], ["Si", 0.4521, 0.4313, 0.659], ["Si", 0.7536, 0.2945, 0.5728], ["Si", 0.572, 0.4959, 0.7719], ["O", 0.3062, 0.7014, 0.6721], ["O", 0.8192, 0.9157, 0.2302], ["O", 0.5109, 0.6214, 0.5167], ["O", 0.595, 0.3942, 0.4581], ["O", 0.826, 0.1737, 0.3897], ["O", 0.1928, 0.6683, 0.351], ["Si", 0.8185, 0.6522, 0.8305], ["O", 0.7696, 0.4269, 0.5406], ["O", 0.5983, 0.5098, 0.624], ["O", 0.4725, 0.2892, 0.8923], ["Si", 0.3086, 0.7209, 0.8549], ["O", 0.4976, 0.4699, 0.7182], ["Zn", 0.9882, 0.1841, 0.3723], ["O", 0.5438, 0.863, 0.2081], ["O", 0.3595, 0.5061, 0.6483], ["O", 0.8216, 0.3746, 0.4496], ["O", 0.4267, 0.7362, 0.2904], ["O", 0.8837, 0.8095, 0.8529], ["O", 0.0156, 0.863, 0.4461], ["O", 0.9508, 0.6308, 0.8183], ["O", 0.1155, 0.4466, 0.4117], ["Si", 0.2439, 0.8068, 0.5508], ["Si", 0.5453, 0.8529, 0.3273], ["Si", 0.2882, 0.8385, 0.3612], ["Si", 0.1111, 0.7888, 0.4483], ["O", 0.4333, 0.9765, 0.6821], ["Zn", 0.3711, 0.4909, 0.2509], ["O", 0.1909, 0.6108, 0.8143], ["O", 0.8547, 0.9931, 0.6401], ["O", 0.0928, 0.8572, 0.6905], ["O", 0.9607, 0.2231, 0.7678], ["O", 0.48, 0.1286, 0.4589], ["O", 0.0812, 0.9768, 0.6069], ["Si", 0.4535, 0.8405, 0.6859], ["O", 0.5935, 0.3666, 0.7952], ["Si", 0.7476, 0.6161, 0.6521], ["Si", 0.4659, 0.1235, 0.5206], ["Si", 0.5594, 0.4105, 0.8517], ["O", 0.7192, 0.0047, 0.8013], ["O", 0.9037, 0.9305, 0.3268], ["O", 0.8196, 0.6207, 0.4817], ["Si", 0.5232, 0.2539, 0.4174], ["Si", 0.1401, 0.9972, 0.7259], ["Si", 0.3836, 0.7535, 0.2318], ["O", 0.9192, 0.4348, 0.3567], ["O", 0.4025, 0.2577, 0.3856], ["O", 0.1529, 0.0055, 0.8709], ["O", 0.6121, 0.1643, 0.5495], ["O", 0.3541, 0.4683, 0.3826], ["O", 0.7762, 0.7068, 0.2898], ["Si", 0.3162, 0.3208, 0.3527], ["O", 0.2697, 0.3888, 0.4779], ["O", 0.5772, 0.2477, 0.7045], ["Zn", 0.4369, 0.4013, 0.4997], ["O", 0.2442, 0.9143, 0.3185], ["O", 0.3659, 0.2692, 0.6466], ["O", 0.7135, 0.8043, 0.5767], ["O", 0.7737, 0.8281, 0.4786], ["O", 0.6416, 0.2635, 0.3788], ["O", 0.7672, 0.5211, 0.694], ["O", 0.6644, 0.9785, 0.2929], ["Si", 0.5549, 0.9407, 0.7903], ["O", 0.5098, 0.8329, 0.7418], ["O", 0.3124, 0.7056, 0.5465], ["O", 0.154, 0.2051, 0.3577], ["O", 0.1399, 0.4532, 0.7137], ["O", 0.0847, 0.2066, 0.6001], ["O", 0.8568, 0.3641, 0.7259], ["Si", 0.7662, 0.7777, 0.3443], ["Si", 0.2711, 0.4812, 0.4311], ["O", 0.4565, 0.8978, 0.3635], ["O", 0.0256, 0.6349, 0.4232], ["Si", 0.0101, 0.3056, 0.6103], ["O", 0.5678, 0.5638, 0.2202], ["O", 0.1239, 0.4707, 0.6156], ["Si", 0.0563, 0.8233, 0.6312], ["O", 0.9897, 0.4735, 0.8876], ["O", 0.3577, 0.97, 0.5425], ["O", 0.5596, 0.8556, 0.5058], ["Si", 0.0651, 0.5468, 0.384], ["O", 0.5729, 0.8609, 0.6446], ["O", 0.7102, 0.5369, 0.8725], ["O", 0.0471, 0.8718, 0.2512], ["O", 0.7254, 0.6378, 0.7796], ["O", 0.7891, 0.7048, 0.3928], ["O", 0.0536, 0.95, 0.7774], ["O", 0.6257, 0.7836, 0.3563], ["O", 0.8909, 0.2739, 0.5681], ["O", 0.9667, 0.0762, 0.8423], ["Si", 0.0604, 0.6024, 0.8511], ["Si", 0.2341, 0.5343, 0.6641], ["Si", 0.0211, 0.0693, 0.6388], ["O", 0.3436, 0.6479, 0.4493], ["Si", 0.8712, 0.138, 0.8189], ["O", 0.7499, 0.328, 0.6315], ["O", 0.2767, 0.8201, 0.2316], ["H", 0.5876, 0.6294, 0.1928], ["H", 0.3188, 0.1528, 0.2539], ["H", 0.6457, 0.6065, 0.2445], ["H", 0.722, 0.1609, 0.1988], ["H", 0.2996, 0.5389, 0.8918], ["H", 0.3826, 0.2116, 0.8819], ["H", 0.1745, 0.9303, 0.8757], ["H", 0.9072, 0.3324, 0.87]]}, "structure_after_r2scan": {"lattice_angstrom": [[11.0, 0.0, 0.0], [-5.5, 9.526, 0.0], [0.0, 0.0, 26.374]], "sites_fractional": [["Mo", 0.1813, 0.617, 0.047], ["S", 0.8483, 0.2843, 0.9871], ["S", 0.8497, 0.2854, 0.1054], ["Mo", 0.3488, 0.9508, 0.0485], ["S", 0.0151, 0.6182, 0.9878], ["S", 0.0152, 0.6164, 0.1067], ["Mo", 0.1812, 0.1168, 0.0482], ["S", 0.8493, 0.7827, 0.9879], ["S", 0.8485, 0.784, 0.1066], ["Mo", 0.3478, 0.4502, 0.0476], ["S", 0.0163, 0.1166, 0.9876], ["S", 0.0135, 0.117, 0.1065], ["Mo", 0.5152, 0.7841, 0.0469], ["S", 0.1819, 0.4504, 0.9877], ["S", 0.1799, 0.4491, 0.106], ["Mo", 0.5149, 0.2838, 0.048], ["S", 0.1827, 0.9505, 0.9892], ["S", 0.1811, 0.9499, 0.1075], ["Mo", 0.6823, 0.6169, 0.0474], ["S", 0.3471, 0.2828, 0.9891], ["S", 0.348, 0.2842, 0.1074], ["Mo", 0.849, 0.9502, 0.0466], ["S", 0.5155, 0.6165, 0.9881], ["S", 0.5158, 0.6183, 0.1061], ["Mo", 0.6825, 0.1177, 0.0468], ["S", 0.3487, 0.786, 0.9885], ["S", 0.3477, 0.7822, 0.1064], ["Mo", 0.8489, 0.4511, 0.0468], ["S", 0.5141, 0.117, 0.9886], ["S", 0.5172, 0.1178, 0.1072], ["Mo", 0.0154, 0.7834, 0.0478], ["S", 0.6807, 0.4494, 0.9884], ["S", 0.6829, 0.4509, 0.1067], ["Mo", 0.0148, 0.2833, 0.0465], ["S", 0.6819, 0.9505, 0.9873], ["S", 0.6831, 0.9504, 0.1051], ["O", 0.8354, 0.2428, 0.8522], ["O", 0.1266, 0.7866, 0.509], ["O", 0.4551, 0.8621, 0.8372], ["Si", 0.8403, 0.7614, 0.4484], ["Si", 0.0142, 0.9763, 0.8378], ["Si", 0.7082, 0.8564, 0.6359], ["O", 0.3574, 0.638, 0.8892], ["O", 0.9465, 0.2532, 0.6649], ["O", 0.3031, 0.5985, 0.2136], ["O", 0.3052, 0.0792, 0.2366], ["O", 0.3537, 0.3587, 0.2959], ["O", 0.0948, 0.1086, 0.6936], ["Si", 0.8938, 0.8797, 0.2685], ["Si", 0.7553, 0.4602, 0.4813], ["Si", 0.4092, 0.7077, 0.5041], ["O", 0.4815, 0.4807, 0.8237], ["O", 0.3099, 0.0953, 0.7352], ["Si", 0.649, 0.7913, 0.5217], ["Si", 0.7385, 0.3706, 0.6913], ["Zn", 0.2699, 0.1844, 0.5898], ["Si", 0.7989, 0.3084, 0.3923], ["O", 0.1894, 0.7599, 0.8794], ["Si", 0.686, 0.9747, 0.232], ["O", 0.3989, 0.2328, 0.5351], ["O", 0.5181, 0.0683, 0.775], ["O", 0.2465, 0.8869, 0.4175], ["Si", 0.4592, 0.1038, 0.7247], ["Si", 0.9808, 0.3301, 0.7209], ["O", 0.7191, 0.7478, 0.6742], ["O", 0.1652, 0.7984, 0.6056], ["O", 0.897, 0.7094, 0.6223], ["O", 0.7594, 0.1286, 0.2077], ["Si", 0.2083, 0.9234, 0.2586], ["Si", 0.4541, 0.4394, 0.6597], ["Si", 0.7563, 0.3076, 0.5733], ["Si", 0.5769, 0.5033, 0.7722], ["O", 0.3059, 0.7091, 0.6714], ["O", 0.8119, 0.9308, 0.2303], ["O", 0.5053, 0.6282, 0.5184], ["O", 0.5907, 0.3977, 0.4587], ["O", 0.8217, 0.1773, 0.3879], ["O", 0.1862, 0.6756, 0.3534], ["Si", 0.8221, 0.6684, 0.8297], ["O", 0.7728, 0.4395, 0.5405], ["O", 0.6002, 0.5181, 0.6246], ["O", 0.4976, 0.2894, 0.8903], ["Si", 0.3088, 0.7265, 0.8537], ["O", 0.4986, 0.4762, 0.719], ["Zn", 0.967, 0.1588, 0.3658], ["O", 0.5304, 0.8659, 0.2087], ["O", 0.3629, 0.5156, 0.6484], ["O", 0.8156, 0.3757, 0.4503], ["O", 0.4157, 0.7453, 0.2914], ["O", 0.8824, 0.8242, 0.8525], ["O", 0.0064, 0.8684, 0.4446], ["O", 0.958, 0.6547, 0.8151], ["O", 0.1108, 0.4529, 0.4137], ["Si", 0.2413, 0.8179, 0.552], ["Si", 0.5358, 0.8634, 0.327], ["Si", 0.2799, 0.8463, 0.362], ["Si", 0.1055, 0.7984, 0.4497], ["O", 0.4306, 0.9836, 0.6819], ["Zn", 0.3589, 0.4919, 0.2516], ["O", 0.1937, 0.6279, 0.8099], ["O", 0.854, 0.0009, 0.6408], ["O", 0.0919, 0.8705, 0.6921], ["O", 0.9604, 0.2254, 0.7656], ["O", 0.4774, 0.1332, 0.46], ["O", 0.0805, 0.9865, 0.6077], ["Si", 0.4521, 0.8486, 0.6859], ["O", 0.6132, 0.3813, 0.7927], ["Si", 0.7478, 0.625, 0.6535], ["Si", 0.4661, 0.132, 0.5218], ["Si", 0.5745, 0.4148, 0.8507], ["O", 0.72, 0.0104, 0.7995], ["O", 0.8927, 0.9457, 0.3274], ["O", 0.8114, 0.6252, 0.4797], ["Si", 0.5188, 0.2573, 0.4179], ["Si", 0.1418, 0.0122, 0.7271], ["Si", 0.3709, 0.7569, 0.2323], ["O", 0.9148, 0.4441, 0.3589], ["O", 0.3965, 0.2605, 0.387], ["O", 0.1511, 0.0174, 0.8727], ["O", 0.6142, 0.1774, 0.5501], ["O", 0.3473, 0.4693, 0.384], ["O", 0.7681, 0.7218, 0.2899], ["Si", 0.3073, 0.3211, 0.3541], ["O", 0.2656, 0.3955, 0.4797], ["O", 0.5792, 0.2536, 0.7033], ["Zn", 0.4329, 0.4067, 0.4997], ["O", 0.2308, 0.9179, 0.3195], ["O", 0.3674, 0.2778, 0.6464], ["O", 0.7123, 0.8132, 0.577], ["O", 0.7653, 0.8327, 0.4786], ["O", 0.6377, 0.2686, 0.3792], ["O", 0.7671, 0.5302, 0.6955], ["O", 0.6552, 0.9865, 0.2924], ["Si", 0.5551, 0.9471, 0.7904], ["O", 0.5082, 0.84, 0.7414], ["O", 0.302, 0.7108, 0.545], ["O", 0.146, 0.2049, 0.3606], ["O", 0.1421, 0.4586, 0.7132], ["O", 0.084, 0.2145, 0.5992], ["O", 0.8611, 0.3742, 0.7254], ["Si", 0.7557, 0.7894, 0.3443], ["Si", 0.2654, 0.4853, 0.4321], ["O", 0.449, 0.9098, 0.3638], ["O", 0.0245, 0.6401, 0.4279], ["Si", 0.0119, 0.3156, 0.6096], ["O", 0.5516, 0.5565, 0.2212], ["O", 0.1272, 0.4799, 0.6151], ["Si", 0.0566, 0.8346, 0.6329], ["O", 0.9869, 0.4816, 0.8804], ["O", 0.362, 0.979, 0.5448], ["O", 0.5535, 0.8619, 0.507], ["Si", 0.0609, 0.5533, 0.3868], ["O", 0.5721, 0.8704, 0.6444], ["O", 0.7205, 0.5485, 0.8713], ["O", 0.0382, 0.8843, 0.2528], ["O", 0.7244, 0.6518, 0.7796], ["O", 0.7808, 0.7146, 0.3918], ["O", 0.0563, 0.9697, 0.7786], ["O", 0.6161, 0.7951, 0.3574], ["O", 0.8923, 0.285, 0.5676], ["O", 0.9661, 0.091, 0.8438], ["Si", 0.0625, 0.6165, 0.847], ["Si", 0.2364, 0.5421, 0.6641], ["Si", 0.0205, 0.0799, 0.6394], ["O", 0.3419, 0.6536, 0.4492], ["Si", 0.8693, 0.1475, 0.8177], ["O", 0.7551, 0.3434, 0.6317], ["O", 0.2638, 0.8237, 0.2326], ["H", 0.5672, 0.6049, 0.1888], ["H", 0.3103, 0.1603, 0.2532], ["H", 0.6345, 0.6068, 0.2425], ["H", 0.7046, 0.1578, 0.1882], ["H", 0.2854, 0.5419, 0.8948], ["H", 0.402, 0.217, 0.8836], ["H", 0.1693, 0.9409, 0.8796], ["H", 0.9047, 0.3501, 0.8647]]}, "definitions": "The barrier for holes is the channel's valence edge less the insulator's, and that for electrons is the insulator's conduction edge less the channel's. By our own rule, the glass's valence edge passes over one filled level for every 20 anions, which in oxides usually puts it 0.2 to 0.7 eV under the highest, and with nitrogen can put it further. Its conduction edge passes over up to as many empty levels that are spread over fewer than ten atoms.", "run_times": ["r²SCAN and HSE06 on the channel in our DFT code, 2 runs (3 to 12 atoms): 8 to 30 s each on 16 vCPUs (AMD EPYC, Intel Xeon).", "melt, quench and vibrations of the glass with PET-MAD, 6 runs (116 atoms): 1,247 to 2,965 s each on 4 vCPUs (AMD EPYC, Intel Xeon).", "r²SCAN relaxation of the glass in our DFT code, 6 runs (116 atoms): 167 to 259 s each on 16 vCPUs (AMD EPYC, Intel Xeon).", "levels of the glass in our DFT code, once with HSE06 and twice with dielectric-dependent PBE0, 6 runs (116 atoms): 216 to 389 s each on 16 vCPUs (AMD EPYC, Intel Xeon).", "melt and quench of the film with PET-MAD, 16 runs (140 atoms): 1,826 to 2,728 s each on 4 vCPUs (AMD EPYC).", "relaxation of the sheet on the film with PET-MAD and D3, 16 runs (176 atoms): 410 to 1,169 s each on 4 vCPUs (AMD EPYC).", "r²SCAN+rVV10 relaxation of the stack in our DFT code, 16 runs (176 atoms): 52 to 173 s each on 16 vCPUs (AMD EPYC, Intel Xeon)."]}